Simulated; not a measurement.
{"formula": "CdSe", "space_group": "F-43m", "property": "a calculation that gave no result", "of": {"calculation": "a search for hops in a learned potential", "settings": {"ion": "Se", "by": "interstitial"}}, "method": {"name": "a search for hops in a learned potential, for the crystal as relaxed in r²SCAN+rVV10", "program": "UPET 0.3.1, and the DFT code"}, "caution": "The crystal's structure or ground state is in some doubt; see the notes after the results.", "structure": {"cell": {"a": 6.101}, "sites": [["Cd", "4a", 0, 0, 0], ["Se", "4c", 0.25, 0.25, 0.25]], "relaxed_in": "r²SCAN+rVV10", "starting_structure": "a calculated one from the Materials Project"}, "ground_state": {"method": "r²SCAN+rVV10", "program": "dft", "energy_above_hull_meV_per_atom": 0, "magnetic_order": "none"}, "notes_on_the_results": {"notes": ["No barrier is given for interstitial Se, since the learned potential PET-MAD lets the extra Se bond to another, as a neutral atom would and an ion wouldn't, so it may have missed the ion's own hops. So DFT had no sound path to calculate. The search ran in the learned potential PET-MAD, in a supercell of 54 atoms that repeats every 12.9 Å, with the crystal's lattice held. The interstitial and its saddles were then relaxed again in a cell of 324 atoms (22.4 Å), whose energies are given. The potential has no notion of charge. The interstitial is a pair of Se atoms 2.44 Å apart that share one Se site. Energies are counted from the interstitial's lowest form. The lowest hops are one of 1.80 Å along ⟨110⟩, with its saddle at 0.20 eV; one in which 3 atoms move together, by 1.88, 1.29 and 1.29 Å, at 0.25 eV. Of 7 candidate hops, 4 were followed to a saddle, and 2 of those proved to be several hops in a row. As the potential relaxes them, without DFT, the hops that it followed to a saddle cross the crystal in all three directions at 0.25 eV. That figure doesn't count as a value. Every barrier, place, length and energy here, but the perfect crystal's, comes from structures that the learned potential relaxed and DFT didn't. In the supercell the potential has 0.28 eV for the saddle that limits its own easiest path, and on the same structures, with no atom moved, a second potential, PET-OMat, has 0.24 eV.", "The remaining notes are on the crystal's structure and ground state.", "At its size, the gap in r²SCAN+rVV10 is typically 20 to 40% too narrow, by our tests, and can be under half the real one."]}, "run_times": {"this_calculation": ["The learned potential PET-MAD, relaxations and nudged elastic bands for an interstitial's hops (55 atoms, at least 4 paths, minima and saddles relaxed again with 325 atoms): 3.9 min on 16 vCPUs (AMD EPYC)."]}}